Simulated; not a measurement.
{"formula": "AgMnO3", "space_group": "Im-3", "property": "magnetocrystalline anisotropy and orbital moments", "method": {"name": "r²SCAN with spin–orbit coupling, by second variation with a local stand-in for r²SCAN's exchange–correlation kernel in the spins' response", "program": "dft", "known_error": "On 20 ferromagnetic metals in our tests, given their measured structures and orders, it had the measured easy direction for 15 and the anisotropy constant within a factor of two for 10, but another order can reverse its sign."}, "notes": ["These values belong to the calculated collinear order, which may well not be the real one, and another order would have others.", "The finest k-mesh has 216 points, with 120 empty bands and a smearing of 0.1 eV.", "By its cubic symmetry the crystal has no anisotropy of second order.", "An element's sites are numbered as they come in the structure.", "The remaining notes are on the crystal's structure and ground state.", "r²SCAN+U can choose the wrong magnetic order, or give one to a crystal that really has none."], "caution": "The crystal's structure or ground state is in some doubt; see the notes after the results.", "structure": {"cell": {"a": 7.454}, "sites": [["Ag", "2a", 0, 0, 0], ["Ag", "6b", 0, 0.5, 0.5], ["Mn", "8c", 0.25, 0.25, 0.25], ["O", "24g", 0, 0.1867, 0.3031]], "relaxed_in": "r²SCAN+U (U = 1.7 eV on Mn)", "starting_structure": "a calculated one from the Open Quantum Materials Database"}, "values": {"anisotropy_constant_MJ_per_m3": null}, "ground_state": {"method": "r²SCAN+U", "program": "dft", "energy_above_hull_meV_per_atom": 66, "magnetic_order": "ferromagnetic"}, "notes_on_the_results": {"notes": ["None of the figures below is given as a value, since it is an oxide or a halide that comes out as a metal, which is often false and then spoils the anisotropy.", "Spin–orbit coupling is added to the collinear state by second variation. In r²SCAN the spin moments within atomic spheres are Ag1 0.03, Ag2 0.05, Mn 2.94 μB. This calculation leaves out the U, so its moments and gap differ from the ground state's. The net spin moment gives μ₀M = 0.77 T.", "Orbital moments within atomic spheres, in second variation, with the spins along a, and positive where parallel to the atom's spin: Ag1 0.009; Ag2 0.008; Mn −0.015 μB.", "The remaining notes are on the crystal's structure and ground state.", "Another structure of this formula, one from the Materials Project in space group R-3, lies 9 meV per atom below the crystal.", "The crystal comes out as a metal with its U, which suits insulators: a U favours moments, and an order of charges or orbitals that would open a gap can be missed."]}, "run_times": {"this_property": ["r²SCAN single point with force-theorem magnetic anisotropy (20 atoms, 6×6×6 k-mesh, spin-polarised): 33 s on 16 vCPUs (AMD EPYC)."]}}